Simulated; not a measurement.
{"formula": "SrMgNiH4", "space_group": "P2_13", "property": "quasiparticle band gap", "method": {"name": "G₀W₀ from r²SCAN with the DFT code's correction for the incomplete basis, without phonons or spin–orbit coupling, but for the values that name the coupling", "program": "The DFT code, with the basis correction from", "known_error": "In our tests on 9 compounds of Fe, Co or Ni, G₀W₀ from r²SCAN with the basis correction and the self-energy's diagonal alone missed 9 measured band gaps by 0.3 eV on average (by 35% in the median) and by 0.4 at worst, and was too wide in 8 and too narrow in 1. Spin–orbit coupling was included in 7 of those tests."}, "notes": ["If the gap lies between d levels of Ni, it is among the least sure in GW, and can change by over 0.5 eV with the functional that GW starts from.", "For the gap with spin–orbit coupling, each band edge is moved as the coupling moves it in r²SCAN.", "Coordinates of k are in the reciprocal axes of the conventional cell."], "structure": {"cell": {"a": 6.873}, "sites": [["Sr", "4a", 0.337, 0.337, 0.337], ["Mg", "4a", 0.652, 0.652, 0.652], ["Ni", "4a", 0.0612, 0.0612, 0.0612], ["H", "4a", 0.9279, 0.9279, 0.9279], ["H", "12b", 0.0398, 0.5816, 0.2337]], "relaxed_in": "r²SCAN", "starting_structure": "a measured one, of the deuterated compound, from the Crystallography Open Database"}, "values": {"band_gap_eV": 2.98, "gap_type": "indirect, but nearly direct", "valence_top_at": "M", "conduction_bottom_at": "X", "least_direct_gap_eV": 3.03, "least_direct_gap_at": "near k = (0.35, 0.25, 0)", "numerical_error_eV": 0.25, "quasiparticle_weight_at_valence_top": 0.7, "quasiparticle_weight_at_conduction_bottom": 0.77, "gap_between_the_same_states_in_r²SCAN_eV": 2.11, "gap_between_the_same_states_with_bare_exchange_eV": 10.2, "band_gap_with_spin_orbit_eV": 2.98, "least_direct_gap_with_spin_orbit_eV": 3.02}, "ground_state": {"method": "r²SCAN", "program": "dft", "energy_above_hull_meV_per_atom": 0, "band_gap_eV": 2.11, "magnetic_order": "none"}, "notes_on_the_results": {"notes": ["Other k-points, in another valley or along a flat band, lie so near an edge in energy that whether the gap is direct is too close to tell. Taken at face value, the valence band is 0.01 eV lower at a point near k = (0.3, 0.3, 0.1) than at M, and the conduction band is 0.03 eV higher at a point near k = (0.31, 0.21, 0) than at X.", "On 16 k-points, with the screening and the empty bands cut off at 100 eV, G₀W₀'s gap is an unconverged 2.48 eV between the final edge states. Extrapolating the mesh, from 8 and 16 points, changes that by +0.02 eV. The DFT code's own correction for the incomplete basis, taken from two further runs on that finer mesh, one without it and one with it and with the program's own choice of bands and screening cutoff, changes it by +0.48 eV. The numerical error is about ±0.25 eV, mostly from the basis. The basis's share of that error isn't measured for this crystal, but is taken as 40% of the correction, and at least 0.25 eV.", "The compact d levels of Ni converge very slowly with the basis in GW, so where they form a band edge, the gap rests on the DFT code's correction for that basis, and may be off by a few tenths of an eV.", "Spin–orbit coupling changes r²SCAN's gap by under 0.02 eV.", "As is usual, this G₀W₀ takes only the self-energy's diagonal, and linearises the quasiparticle equation. The weights Z are from the runs without the basis correction.", "The DFT code gives the quasiparticle levels and their correction for the basis, and our own scripts extrapolate them in k-points and interpolate them onto a denser mesh of k-points."]}, "run_times": {"this_property": ["G₀W₀@r²SCAN quasiparticle energies with their ground state, 2 runs (28 atoms, 821 bands, 100 eV screening cutoff): 33 s (2×2×2 k-mesh) and 99 s (16 k-points) on 4 vCPUs (Intel Xeon).", "r²SCAN single point with band energies, 2 runs (28 atoms, 32 k-points, bands at 1 k-point): 10 to 15 s each on 4 vCPUs (Intel Xeon).", "G₀W₀@r²SCAN quasiparticle energies without the basis correction, with their ground state (28 atoms, 16 k-points, 821 bands, 100 eV screening cutoff): 80 s on 4 vCPUs (Intel Xeon).", "G₀W₀@r²SCAN quasiparticle energies with the basis correction, with their ground state (28 atoms, 16 k-points, 516 bands, 101 eV screening cutoff): 71 s on 4 vCPUs (Intel Xeon).", "r²SCAN+SOC single point with band energies (28 atoms, 32 k-points, with a search for the band edges over many further k-points): 23 s on 16 vCPUs (Intel Xeon).", "Together these used 27 vCPU-minutes."]}}